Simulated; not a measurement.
{"formula": "CaAu2Ge2", "space_group": "I4/mmm", "property": "Seebeck coefficient against doping and temperature", "of": {"carriers": "holes"}, "method": {"name": "Boltzmann equation at a constant relaxation time, on r²SCAN's bands with spin–orbit coupling", "program": "The DFT code and BoltzTraP2 26.3.1", "known_error": "In our tests on six undoped semimetals at 300 K, it had the wrong sign in four, and missed the measured coefficients by 9 to 177 μV/K. In later tests with the DFT code on ScAs and WSi₂, whose bands overlap by over 1 eV, it had the right signs, and missed their small coefficients by up to 7 μV/K. Our only test on a doped crystal whose bands overlap by over 0.1 eV in r²SCAN was Cu₃SbSe₄, which is really a semiconductor, and there it missed measured coefficients by up to 340 μV/K."}, "notes": ["Each mass is that of one parabolic band with as many holes and the same conductivity or Seebeck coefficient. Those are of the holes alone, and count the undoped crystal's own among them. The Seebeck mass is null where no such band was found.", "The values without an axis are for grains of all orientations side by side.", "While one sign of carrier conducts, the coefficient depends on how the relaxation time changes with energy, and not on its length. The second set of values has scattering in proportion to the density of states, which in doped crystals missed measurements by more, nearly always falling short, and sometimes had the wrong sign. Among undoped semimetals it had the measured sign in CoSi, NbP, NbAs, TaAs and ScAs, but on r²SCAN's bands not in Fe₂VAl.", "Doping only moves the Fermi level in the static crystal's bands, which is crude at 10²¹ per cm³. Phonon drag and polarons are left out, and whether the crystal can be so doped or so heated isn't calculated."], "caution": "Some of these results are doubtful; see the notes after them.", "values": {"seebeck_coefficient_microvolt_per_K": null}, "structure": {"cell": {"a": 4.456, "c": 10.295}, "sites": [["Ca", "2a", 0, 0, 0], ["Au", "4d", 0, 0.5, 0.25], ["Ge", "4e", 0, 0, 0.3818]], "relaxed_in": "r²SCAN", "starting_structure": "a measured one from the Crystallography Open Database"}, "ground_state": {"method": "r²SCAN", "program": "dft", "energy_above_hull_meV_per_atom": 40, "magnetic_order": "none"}, "notes_on_the_results": {"notes": ["The interpolation misses further points by about 18 meV, which is more than our check allows. So the figures are only a guide, and aren't counted as this crystal's values.", "The undoped crystal's own electrons and holes change the coefficient by 10 μV/K or more up to 10²¹ per cm³ at 300 K, up to 10²¹ at 600 K and up to 10²¹ at 900 K, and the second set's often at heavier doping and lower temperature too. Those values hang on the overlap, and on giving electrons and holes the same relaxation time. r²SCAN can close a real gap.", "The bands have an overlap of 3.18 eV, against an overlap of 3.09 eV without spin–orbit coupling. A narrow gap or an overlap can change much with the method, and these results with it.", "Within 0.3 eV of their top, the valence bands have maxima at a point near k = (0.15, 0.14, 0.78) (8 valleys). Here k is in the reciprocal axes of the conventional cell. Valleys with a barrier of under 15 meV between them count as one.", "BoltzTraP2 interpolated the bands from 799 k-points that symmetry leaves distinct, and misses further points in and around the overlap by about 18 meV.", "If the real crystal has a gap, even HSE06 may leave it too narrow or closed, since the structure was relaxed without one, which can move the bonds that set it.", "The undoped values hang on the overlap, and the coefficient above all on the assumption that electrons and holes have the same relaxation time. At 300, 600 and 900 K the two sets disagree even in its sign, so the bands alone don't settle it.", "The highest power factor is sought among the dopings of 10¹⁷ to 10²¹ per cm³ that give the coefficient the carriers' own sign, and leave the Fermi level within 0.5 eV of the overlap. At 900 K it is still rising at one of those limits. At 300, 600 and 900 K its coefficient is under 100 μV/K in size, so the carriers' own conduction of heat would leave a poor thermoelectric."]}, "run_times": {"this_property": ["r²SCAN+SOC single point with band energies, 4 runs (5 atoms, 512 k-points): from 11 s (bands at 48 k-points) to 28 s (bands at 268 k-points) on 16 vCPUs (AMD EPYC), summing to 83 s.", "BoltzTraP2, band interpolation and Boltzmann transport (5 atoms, 8 bands, 799 irreducible k-points): 29 s on 4 vCPUs (AMD EPYC).", "BoltzTraP2, band interpolation and search for valleys (5 atoms, 8 bands, 799 irreducible k-points): 22 s on 4 vCPUs (AMD EPYC).", "Together these used 26 vCPU-minutes."]}}